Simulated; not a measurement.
{"formula": "La2PdCu3", "space_group": "Fmmm", "property": "plasma frequency and Fermi velocity", "method": {"name": "r²SCAN", "program": "The DFT code and BoltzTraP2 26.3.1", "known_error": "In our tests on 28 metals, its plasma frequencies missed the measured ones by 13% in the median and were mostly too high, most of all in the magnets Fe and FeSn, at 1.7 and 2.6 times the measured."}, "notes": ["BoltzTraP2 interpolated the bands from 2657 irreducible k-points. The sums over the Fermi surface are at 300 K, without spin–orbit coupling. The plasma frequency is Drude's, unscreened. All electrons are taken to have one mean free path λ, which isn't calculated. Correlations that make electrons heavier are left out."], "structure": {"cell": {"a": 7.745, "b": 8.699, "c": 15.032}, "sites": [["La", "8f", 0.25, 0.25, 0.25], ["La", "8g", 0.2484, 0, 0], ["Pd", "8i", 0, 0, 0.1667], ["Cu", "8i", 0, 0, 0.3374], ["Cu", "16m", 0, 0.2434, 0.4186]], "relaxed_in": "r²SCAN", "starting_structure": "a calculated one from the Alexandria database"}, "values": {"plasma_frequency_eV": 4.24, "rms_fermi_velocity_1e5_m_per_s": 4.39, "resistivity_times_mean_free_path_1e-16_ohm_m2": 13.2, "lowest_plasma_frequency_eV": 3.6, "highest_plasma_frequency_eV": 4.57, "resistivity_times_mean_free_path_along_best_axis_1e-16_ohm_m2": 11.9, "resistivity_times_mean_free_path_along_worst_axis_1e-16_ohm_m2": 16.7}, "ground_state": {"method": "r²SCAN", "program": "dft", "energy_above_hull_meV_per_atom": 9, "magnetic_order": "none"}, "notes_on_the_results": {"notes": ["The plasma frequency is 4.57 eV along c, 4.49 along b and 3.60 along a, with a root mean square of 4.24. On their own k-mesh, these sums have 0.75 states per eV and atom at the Fermi level.", "The resistivity times λ is 11.9 × 10⁻¹⁶ Ω m² along c, 12.0 along b and 16.7 along a, with a harmonic mean of 13.2."]}, "run_times": {"this_property": ["r²SCAN single point with band energies, 13 runs (12 atoms, 192 k-points): from 15 s (bands at 62 k-points) to 50 s (bands at 664 k-points) on 16 vCPUs (AMD EPYC), summing to 8.3 min.", "BoltzTraP2, band interpolation and Boltzmann transport, 5 runs (12 atoms, 7 bands): from 3 s (62 irreducible k-points) to 49 s (2,657 irreducible k-points) on 4 vCPUs, summing to 73 s.", "Together these used 2.3 vCPU-hours."]}}